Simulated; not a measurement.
{"formula": "LaMoO4", "space_group": "P4/nbm", "property": "dielectric response", "method": {"name": "r²SCAN+U (U = 2.7 eV on Mo) finite displacements for the vibrations and the Born charges, by forces and Berry phases, and HSE06 perturbation theory for the electronic permittivity, at 0 K, in its magnetic order and averaged over that order's domains", "program": "dft", "known_error": "In our tests of this method on magnetic insulators in which HSE06 gave a value, most of them with a U, the electronic permittivity was typically 5% from the measured one (12 crystals, whose mean errors reached 10%), and the static one typically 7% (15, many measured at room temperature, whose mean errors reached 21%), but no tested crystal had a moment on a 4d or 5d metal."}, "notes": ["Perturbation theory here doesn't take r²SCAN with spin, so the electronic permittivity is HSE06's, on the same structure.", "The indices and the reflectance, at normal incidence, hold well below the gap and above the vibrations, and the polarisability is by Clausius and Mossotti's relation. A single permittivity is a mean over directions, and the single index and the reflectance follow from the mean electronic permittivity. The principal indices are listed lowest first, and the birefringence is their spread.", "Tensors have x along a and y in the plane of a and b, and a Born tensor is that of the atom at its site's listed position, with a row for each direction of the field.", "The listed frequencies are harmonic, at Γ and transverse, with each degenerate set given once. Stability away from Γ wasn't calculated.", "The remaining notes are on the crystal's structure and ground state.", "The gap in r²SCAN+U may be too narrow, but a U on Mo or W can also open a gap in a crystal that is really a metal.", "r²SCAN+U can choose the wrong magnetic order, or give one to a crystal that really has none.", "A U can give moments to a compound with one d electron that really has none, as it does the metal SrVO₃, and VO₂, whose ions really pair."], "caution": "Some of these results are doubtful; see the notes after them.", "structure": {"origin_choice": 2, "cell": {"a": 5.697, "c": 5.173}, "sites": [["La", "2a", 0.25, 0.25, 0], ["Mo", "2d", 0.75, 0.25, 0.5], ["O", "8m", 0.0773, 0.9227, 0.2626]], "relaxed_in": "r²SCAN+U (U = 2.7 eV on Mo)", "starting_structure": "a calculated one from the Alexandria database"}, "values": {"static_permittivity": null, "electronic_permittivity": 4.49, "ionic_permittivity": null, "refractive_index": 2.12, "principal_refractive_indices": [2.101, 2.101, 2.153], "birefringence": 0.052, "reflectance_below_the_gap": 0.129, "electronic_polarisability_Å3_per_formula_unit": 10.8, "static_permittivity_tensor": null, "electronic_permittivity_tensor": [[4.42, 0, 0], [0, 4.42, 0], [0, 0, 4.64]], "born_charges_e": [{"site": "La", "mean": 4.58, "tensor": [[4.41, 0, 0], [0, 4.41, 0], [0, 0, 4.93]]}, {"site": "Mo", "mean": 5.31, "tensor": [[5.48, 0, 0], [0, 5.48, 0], [0, 0, 4.95]]}, {"site": "O", "mean": -2.47, "tensor": [[-2.47, 0.45, -1.02], [0.45, -2.47, 1.02], [-0.93, 0.93, -2.47]]}], "infrared_active_frequencies_cm-1": [31, 161, 191, 243, 327, 587, 682], "permittivity_that_each_adds": null, "other_optical_frequencies_cm-1": [19, 109, 150, 203, 212, 243, 278, 310, 318, 360, 391, 397, 418, 633, 668, 788, 789], "highest_polar_longitudinal_frequency_cm-1": 853}, "ground_state": {"method": "r²SCAN+U", "program": "dft", "energy_above_hull_meV_per_atom": 38, "magnetic_order": "antiferromagnetic"}, "notes_on_the_results": {"notes": ["The static permittivity is too unsure to count as a result. A polar vibration, at 31 cm⁻¹, is too near zero to tell whether the crystal would distort, since for such a vibration a real frequency under 32 cm⁻¹ can't be told from an imaginary one. As calculated, the static permittivity would be 150 in the plane of a and b and 14.9 along c, with a mean of 105. The polar vibrations' mean frequency, weighted by what each adds and taken over inverse squares, is only roughly 33 cm⁻¹.", "The lowest optical vibration's kinetic energy is 67% Mo and 27% O, and the highest one's 100% O.", "Where the gap without exact exchange is narrow or closed, as it is here, HSE06's electronic permittivity can be far off.", "The structure's symmetry forbids piezoelectricity.", "For comparison, the crystal was relaxed again and calculated wholly in PBEsol, with a U of 4.38 eV on Mo. Its volume there is 4.6% smaller, and its space group is Pnc2. Its gap on the k-mesh is then 1.23 eV. That gives a mean electronic permittivity of 5.53 and a static one of 28.4, with the lowest vibration at 73 cm⁻¹. That relaxation, and any run in PBEsol with phonons or Berry phases, count in this record's times, but not in its values.", "The remaining notes are on the crystal's structure and ground state.", "The crystal's relaxation began in space group Pnc2 with 12 atoms in the primitive cell, and ended within 0.03 Å of the higher symmetry of space group P4/nbm.", "Another structure of this formula, one from Alexandria in space group C2/c, lies 28 meV per atom below the crystal."]}, "run_times": {"this_property": ["r²SCAN+U finite-difference Γ-point phonons with their ground state, 2 runs (12 atoms, spin-polarised): 3.9 min (128 k-points) and 26 min (504 k-points) on 16 vCPUs.", "r²SCAN+U single point with Berry-phase polarisation, 19 runs (12 atoms, 7×7×7 k-mesh, spin-polarised): 13 s to 2.0 min each on 16 vCPUs, summing to 16 min.", "HSE06 single point (12 atoms, 54 k-points, spin-polarised): 2.3 min on 16 vCPUs (AMD EPYC).", "HSE06 DFPT permittivity and Born charges with their ground state (12 atoms, 54 k-points, further k-points of its own for the field's response, spin-polarised): 12 min on 32 vCPUs (Intel Xeon).", "PBEsol+U single point, 5 runs (12 atoms, spin-polarised): from 8 s (36 k-points, light settings) to 38 s (250 k-points) on 4 vCPUs (AMD EPYC), summing to 81 s.", "PBEsol+U search for the lowest filling of the orbitals, 2 runs (12 atoms, 3×3×3 k-mesh, spin-polarised, light settings): 9 to 69 s each on 4 vCPUs (AMD EPYC).", "PBEsol+U relaxation (12 atoms, 120 k-points, spin-polarised, 13 steps): 36 s on 16 vCPUs (AMD EPYC).", "PBEsol+U single point with band energies, 2 runs (12 atoms, 250 k-points, spin-polarised): 18 s (bands at 10 k-points) and 22 s (bands at 127 k-points) on 16 vCPUs (AMD EPYC).", "PBEsol+U DFPT Γ-point phonons, permittivity and Born charges with their ground state (12 atoms, 128 k-points, further k-points of its own for the field's response, spin-polarised): 3.5 min on 16 vCPUs (Intel Xeon).", "Together these used 21 vCPU-hours."]}}